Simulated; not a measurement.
{"formula": "MgSiO3", "space_group": "Pbca", "property": "lattice thermal conductivity", "of": {"temperature_K": 600}, "method": {"name": "the phonons' Boltzmann equation with three-phonon, four-phonon and isotope scattering, and wave-like tunnelling between branches, on forces from r²SCAN", "program": "The DFT code, phono3py 4.13 and FourPhonon 1.3, with our own scripts for the force constants", "known_error": "In our test of r²SCAN near 300 K on 44 crystals that are bonded in three dimensions, it lay typically 13% above single crystals' measured values and 50% above polycrystals', and one in ten was off by a factor of 2."}, "notes": ["The conductivity is a mean over directions, for the perfect lattice as it is at 0 K, whether or not that survives to this temperature.", "The force constants were fitted to the forces in 36 randomly displaced supercells, with Born charges found by perturbation theory with r²SCAN.", "The strongest bonds set the cubic forces' share, which says little of a loosely held atom.", "The carriers' medians are weighted by the heat that each mode carries, and that of the free path needn't be the product of the other two. These medians follow whichever modes still carry the heat, so more scattering can raise them.", "Branches are counted from the lowest at each wavevector.", "The phonons' mesh has 45 wavevectors, and a listed mode's share of the heat is that of all its equivalent wavevectors together. The modes nearest Γ also stand for the longer waves that the mesh misses, so their shares, and those of the lowest frequencies, depend on the mesh.", "Tunnelling between branches is in the conductivity, and is left out of the shares of the heat and of the medians.", "An element's sites are numbered in the order in which the structure lists them.", "Wavevectors q are in the reciprocal axes of the conventional cell.", "The remaining notes are on the crystal's structure and ground state.", "The gap in r²SCAN is typically 20 to 30% too narrow, by our tests."], "values": {"conductivity_W_per_m_K": 3.7, "conductivity_by_axis_W_per_m_K": {"a": 5.2, "b": 3.3, "c": 2.7}, "isotopically_pure_conductivity_W_per_m_K": 3.8, "conductivity_in_100_nm_grains_W_per_m_K": 3.4, "conductivity_by_axis_within_one_100_nm_grain_W_per_m_K": {"a": 4.8, "b": 2.9, "c": 2.5}, "frequency_below_which_heat_is_carried_in_100_nm_grains_cm-1": {"50%": 104, "90%": 367}, "percent_of_heat_by_the_lowest_three_branches_in_100_nm_grains": 46, "lattice_thermal_diffusivity_mm2_per_s": 1.1, "isochoric_heat_capacity_MJ_per_m3_K": 3.46, "heat_carriers": {"median_free_path_nm": 11, "median_speed_km_per_s": 4.2, "median_lifetime_ps": 2.5, "percent_of_heat_capacity_that_carries_half_the_heat": 0.79}, "frequency_below_which_heat_is_carried_cm-1": {"50%": 96, "90%": 334}, "percent_of_heat_by_frequency_cm-1": {"0 to 100": 51, "100 to 200": 28, "200 to 300": 8, "300 to 400": 4, "400 to 500": 2, "500 to 600": 1, "over 600": 4}, "percent_of_heat_by_branch": {"1": 21, "2": 18, "3": 11, "4": 7, "5": 5, "6": 2, "7 to 240": 36}, "modes_that_carry_the_most_heat": [{"branch": 1, "at": "q = (1/5, 1/3, 0)", "equivalent_wavevectors": 4, "frequency_cm-1": 70, "speed_km_per_s": 4.7, "lifetime_ps": 6.3, "percent_of_heat": 4.8}, {"branch": 1, "at": "q = (0, 1/3, 1/3)", "equivalent_wavevectors": 4, "frequency_cm-1": 63, "speed_km_per_s": 4.4, "lifetime_ps": 4.8, "percent_of_heat": 3.3}, {"branch": 5, "at": "q = (1/5, 1/3, 0)", "equivalent_wavevectors": 4, "frequency_cm-1": 111, "speed_km_per_s": 6.8, "lifetime_ps": 2.0, "percent_of_heat": 3.3}, {"branch": 1, "at": "q = (0, 1/3, 0)", "equivalent_wavevectors": 2, "frequency_cm-1": 30, "speed_km_per_s": 4.9, "lifetime_ps": 19, "percent_of_heat": 3.2}, {"branch": 3, "at": "q = (0, 1/3, 0)", "equivalent_wavevectors": 2, "frequency_cm-1": 51, "speed_km_per_s": 6.9, "lifetime_ps": 8.8, "percent_of_heat": 3.0}, {"branch": 2, "at": "q = (0, 1/3, 1/3)", "equivalent_wavevectors": 4, "frequency_cm-1": 69, "speed_km_per_s": 4.5, "lifetime_ps": 4.2, "percent_of_heat": 3.0}, {"branch": 2, "at": "q = (1/5, 1/3, 1/3)", "equivalent_wavevectors": 8, "frequency_cm-1": 92, "speed_km_per_s": 4.3, "lifetime_ps": 2.6, "percent_of_heat": 2.8}, {"branch": 2, "at": "q = (1/5, 1/3, 0)", "equivalent_wavevectors": 4, "frequency_cm-1": 72, "speed_km_per_s": 4.8, "lifetime_ps": 3.4, "percent_of_heat": 2.8}], "heat_capacity_weighted_anharmonic_linewidth_percent_of_frequency": 2.5, "cubic_forces_at_classical_thermal_displacements_percent_of_harmonic": 18, "four_phonon_percent_of_heat_carrying_phonons_scattering": 14, "tunnelling_percent_of_conductivity": 33}, "structure": {"cell": {"a": 5.174, "b": 18.238, "c": 8.811}, "sites": [["Mg", "8c", 0.1359, 0.1241, 0.1543], ["Mg", "8c", 0.143, 0.1232, 0.5128], ["Si", "8c", 0.0497, 0.7284, 0.6582], ["Si", "8c", 0.2004, 0.0265, 0.8373], ["O", "8c", 0.0327, 0.6833, 0.1596], ["O", "8c", 0.0412, 0.6889, 0.4973], ["O", "8c", 0.1062, 0.5525, 0.6939], ["O", "8c", 0.1674, 0.1969, 0.7213], ["O", "8c", 0.1882, 0.5674, 0.9827], ["O", "8c", 0.1987, 0.5623, 0.3402]], "relaxed_in": "r²SCAN", "starting_structure": "a measured one from the Crystallography Open Database"}, "ground_state": {"method": "r²SCAN", "program": "dft", "energy_above_hull_meV_per_atom": 0, "magnetic_order": "none"}, "notes_on_the_results": {"notes": ["The conductivity would be 12% higher without four-phonon scattering, and unchanged in the relaxation-time approximation.", "Our own correction for the longest sound waves, which phono3py's mesh samples poorly, gives 10% of the conductivity.", "The grains' walls are taken to scatter every phonon. The conductivity in grains includes 1.2 W/(m K) of tunnelling, which was calculated again with the walls' scattering added to the modes' widths. The values by axis within one grain include tunnelling.", "Tunnelling isn't calculated again for the mean values without four-phonon scattering and with one isotope of each element, but is held at 1.2 W/(m K).", "By the fitted force constants, the lowest optical mode at Γ is 83 cm⁻¹, moving the atoms mostly along c, with 49% of its kinetic energy on O (18% on O4 and 17% on O2), 28% on Si (26% on Si1) and 23% on Mg (14% on Mg2); and the lowest mode of the waves that double the cell, at q = (0, 1/2, 0), is 45 cm⁻¹, moving the atoms mostly along a, with 48% of its kinetic energy on O, 28% on Si (14% on Si1 and 13% on Si2) and 25% on Mg (13% on Mg2 and 12% on Mg1). A mode can be low because its atoms are heavy, so these shares needn't show which atom is held most loosely.", "A separate calculation of its harmonic spectrum, by frozen waves, found no imaginary mode at its own wavevectors."]}, "run_times": {"this_property": ["Drawing of randomly displaced supercells: 14 s on 4 vCPUs (Intel Xeon).", "r²SCAN single point, 40 runs: from 15 s (240 atoms, 2 k-points) to 78 s (400 atoms, 2 k-points) on 16 vCPUs, summing to 27 min.", "r²SCAN DFPT permittivity and Born charges with their ground state (80 atoms, 12 k-points, further k-points of its own for the field's response): 81 s on 16 vCPUs (AMD EPYC).", "phono3py and FourPhonon, phonon Boltzmann transport with three-phonon scattering and randomly sampled four-phonon processes, after a fit of force constants to given forces (80 atoms, 45 three-phonon q-points): 25 min on 16 vCPUs (AMD EPYC).", "Together these used 14 vCPU-hours."]}}